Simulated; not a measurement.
{"formula": "NbS2Br2", "space_group": "P-1", "property": "Seebeck coefficient against doping and temperature", "of": {"carriers": "electrons"}, "method": {"name": "Boltzmann equation at a constant relaxation time, on HSE06's bands with spin–orbit coupling, as our own script fitted them to its levels and r²SCAN's", "program": "The DFT code and BoltzTraP2 26.3.1", "known_error": "In our only tests with gaps over 1 eV in r²SCAN, on three oxides and TiCoSb, whose gaps reach 2.2 eV, it fell short of all 14 measured coefficients, typically by a third."}, "notes": ["BoltzTraP2 interpolated the bands from 358 k-points that symmetry leaves distinct, and misses further points near the edges by about 1 meV.", "Each mass is that of one parabolic band with as many electrons and the same conductivity or Seebeck coefficient.", "While one sign of carrier conducts, the coefficient depends on how the relaxation time changes with energy, and not on its length. The second set of values has scattering in proportion to the density of states, which in doped crystals missed measurements by more, nearly always falling short, and sometimes had the wrong sign.", "The highest power factor is sought among the dopings of 10¹⁷ to 10²¹ per cm³ that give the coefficient the carriers' own sign, and leave the Fermi level within 0.5 eV of the gap.", "Doping only moves the Fermi level in the static crystal's bands, which is crude at 10²¹ per cm³. Phonon drag and polarons are left out, and whether the crystal can be so doped or so heated isn't calculated.", "The remaining notes are on the crystal's structure and ground state.", "The gap in r²SCAN+rVV10 is typically 20 to 30% too narrow, by our tests."], "caution": "Some of these results are doubtful; see the notes after them.", "values": {"net_doping_per_cm3": [1e+18, 1e+19, 1e+20, 1e+21], "seebeck_coefficient_microvolt_per_K": {"300 K": [-608, -410, -213, -51], "600 K": [-676, -477, -280, -98], "900 K": [-717, -518, -321, -131]}, "seebeck_coefficient_with_scattering_by_density_of_states_microvolt_per_K": {"300 K": [-583, -385, -193, -23], "600 K": [-644, -446, -248, -55], "900 K": [-679, -480, -282, -85]}, "seebeck_coefficient_by_axis_microvolt_per_K": {"best conducting": {"300 K": [-607, -409, -213, -51], "600 K": [-674, -476, -279, -95], "900 K": [-712, -514, -316, -124]}, "second": {"300 K": [-611, -412, -216, -47], "600 K": [-674, -476, -278, -93], "900 K": [-716, -517, -320, -131]}, "third": {"300 K": [-594, -397, -206, -87], "600 K": [-719, -521, -329, -177], "900 K": [-792, -594, -398, -214]}}, "conductivity_over_relaxation_time_1e18_per_ohm_m_s": {"300 K": [0.019, 0.19, 1.9, 15], "600 K": [0.016, 0.16, 1.6, 13], "900 K": [0.013, 0.13, 1.3, 11]}, "conductivity_over_relaxation_time_by_axis_1e18_per_ohm_m_s": {"best conducting": {"300 K": [0.039, 0.39, 3.8, 30], "600 K": [0.033, 0.33, 3.2, 26], "900 K": [0.027, 0.27, 2.6, 21]}, "second": {"300 K": [0.017, 0.17, 1.7, 13], "600 K": [0.015, 0.14, 1.4, 11], "900 K": [0.012, 0.12, 1.2, 9.5]}, "third": {"300 K": [0.0016, 0.016, 0.15, 1.4], "600 K": [0.0015, 0.015, 0.15, 1.6], "900 K": [0.0017, 0.017, 0.17, 1.8]}}, "fermi_level_above_the_conduction_band_bottom_eV": {"300 K": [-0.13, -0.07, 0.0, 0.14], "600 K": [-0.3, -0.18, -0.06, 0.12], "900 K": [-0.5, -0.32, -0.13, 0.08]}, "conductivity_mass_in_electron_masses": {"300 K": [1.5, 1.5, 1.5, 1.9], "600 K": [1.7, 1.7, 1.8, 2.2], "900 K": [2.1, 2.1, 2.1, 2.6]}, "seebeck_mass_in_electron_masses": {"300 K": [2.4, 2.4, 2.3, 1.7], "600 K": [2.1, 2.0, 2.0, 1.8], "900 K": [1.9, 1.9, 1.9, 1.7]}, "highest_power_factor_over_relaxation_time_1e10_W_per_m_K2_s": {"300 K": 9.0, "600 K": 16, "900 K": 21}, "doping_at_that_power_factor_per_cm3": {"300 K": 2e+20, "600 K": 4e+20, "900 K": 5e+20}, "seebeck_coefficient_at_that_power_factor_microvolt_per_K": {"300 K": -169, "600 K": -175, "900 K": -182}, "gap_of_these_bands_eV": 2.42}, "structure": {"cell": {"a": 6.562, "b": 6.569, "c": 7.264, "alpha": 89.91, "beta": 67.38, "gamma": 60.47}, "sites": [["Nb", "2i", 0.1269, 0.1244, 0.4991], ["S", "2i", 0.1466, 0.9406, 0.1879], ["S", "2i", 0.2009, 0.7604, 0.6344], ["Br", "2i", 0.2446, 0.4179, 0.2647], ["Br", "2i", 0.348, 0.1792, 0.7353]], "relaxed_in": "r²SCAN+rVV10", "starting_structure": "a calculated one from the Materials Project"}, "ground_state": {"method": "r²SCAN+rVV10", "program": "dft", "energy_above_hull_meV_per_atom": 0, "magnetic_order": "none"}, "notes_on_the_results": {"notes": ["The bands are r²SCAN's, corrected by a fit to HSE06's own levels at 46 k-points. Near the edges the fit misses a point that is left out of it by about 3 meV, on average.", "The bands have a gap of 2.42 eV, against a gap of 1.70 eV in r²SCAN with spin–orbit coupling.", "Within 0.3 eV of their bottom, the conduction bands have minima at the zone-boundary point k = (0.5, 0.5, 0) (one valley). Here k is in the reciprocal axes of the conventional cell. Valleys with a barrier of under 15 meV between them count as one.", "The values without an axis are for grains of all orientations side by side. In so low a symmetry the axes are the conductivity's principal ones, which are found anew at each doping and temperature. It can conduct under 5% as well along the third as it does at best, so the coefficient there is of little use."]}, "run_times": {"this_property": ["r²SCAN single point (10 atoms, 48 k-points): 8 s on 4 vCPUs (AMD EPYC).", "r²SCAN single point (10 atoms, 180 k-points): 9 s on 16 vCPUs (AMD EPYC).", "r²SCAN single point with band energies (10 atoms, 48 k-points, bands at 190 k-points): 9 s on 16 vCPUs (AMD EPYC).", "r²SCAN single point with band energies, 2 runs (10 atoms, 48 k-points): 11 s (bands at 30 k-points) and 15 s (bands at 60 k-points) on 4 vCPUs (AMD EPYC).", "r²SCAN+SOC single point with band energies, 5 runs (10 atoms, 48 k-points): from 7 s (bands at 6 k-points) to 31 s (bands at 148 k-points) on 16 vCPUs (AMD EPYC), summing to 92 s.", "Gaussian-process model of a hybrid's correction to the bands, 3 runs: 1 to 2 s each on 4 vCPUs (Intel Xeon), summing to 4 s.", "HSE06+SOC single point with band energies, 2 runs (10 atoms, 3×3×3 k-mesh, light settings): 49 s (bands at 14 k-points) and 62 s (bands at 18 k-points) on 16 vCPUs (AMD EPYC).", "BoltzTraP2, band interpolation and Boltzmann transport (10 atoms, 9 bands, 358 irreducible k-points): 4 s on 4 vCPUs (Intel Xeon).", "BoltzTraP2, band interpolation and search for valleys (10 atoms, 9 bands, 358 irreducible k-points): 2 s on 4 vCPUs (Intel Xeon).", "Together these used 62 vCPU-minutes."]}}